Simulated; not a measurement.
{"formula": "HfCoGe2", "space_group": "P4/nmm", "property": "magnetic moments under pressure", "method": {"name": "r²SCAN, from cells of slightly less and more volume with the shape and atoms relaxed, at 0 K", "program": "dft", "known_error": "In our tests of r²SCAN on three strongly magnetic metals, the net moment's fall with pressure was within 12% of the measured one in two of them, but three times too small in YFe₂, and in 29 crystals whose d ln m/d ln V was 1 or more, another meta-GGA found no magnetic order in half, and typically differed by a factor of two in the rest."}, "notes": ["The values leave out spin–orbit coupling.", "The remaining notes are on the crystal's structure and ground state.", "r²SCAN puts the magnetic metals Cr, Fe and Co too low in energy beside many of their compounds, so one that has been made can seem unstable, most of all where that element is among its competing phases."], "caution": "The crystal's structure or ground state is in some doubt; see the notes after the results.", "structure": {"origin_choice": 2, "cell": {"a": 3.821, "c": 8.645}, "sites": [["Hf", "2c", 0.25, 0.25, 0.2483], ["Co", "2a", 0.75, 0.25, 0], ["Ge", "2b", 0.75, 0.25, 0.5], ["Ge", "2c", 0.25, 0.25, 0.8423]], "relaxed_in": "r²SCAN", "starting_structure": "a calculated one from the Alexandria database"}, "values": {"log_moment_slope_with_log_volume": 3.45, "hydrostatic_bulk_modulus_GPa": 129}, "ground_state": {"method": "r²SCAN", "program": "dft", "energy_above_hull_meV_per_atom": 38, "magnetic_order": "antiferromagnetic"}, "notes_on_the_results": {"notes": ["With 2% less and more volume (steps of 0.02 in ln V), and the shape and atoms relaxed, in the same magnetic order, the pressure changes by +2.69 and −2.49 GPa, which is a bulk modulus of 129 GPa. Each 1% of volume changes a by 0.36% and c by 0.29%.", "The integral of the spin density's size, which is 0.28 μB per atom, changes by −7.29% when squeezed and by +6.53% when stretched, so d ln m/d ln V is 3.45.", "The remaining notes are on the crystal's structure and ground state.", "DFT often gives a metal weak moments that the real one lacks, so this one's may not be real.", "In its magnetic order, a distortion strains the crystal by up to 0.5%, which is averaged out in the structure that is given."]}, "run_times": {"this_property": ["r²SCAN relaxation in a fixed cell, 8 runs (16 atoms, 392 k-points, spin-polarised): from 68 s (3 steps) to 2.4 min (4 steps) on 16 vCPUs, summing to 12 min."]}}